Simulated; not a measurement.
{"formula": "Y(ClO4)3", "space_group": "P6_3/m", "property": "Bader charges", "method": {"name": "r²SCAN, with Bader's analysis of the density", "program": "our DFT code", "known_error": "In our tests on over 100 crystals, our DFT code's and VASP's mean charges of an element differed by 0.01 e in the median, and by about 0.3 e at most, in perchlorates, where our DFT code's match a calculation with all the electrons."}, "notes": ["Sites are numbered by element in the order of the structure's list, and are given only where an element's atoms differ by 0.05 e or more.", "A Bader charge is not an oxidation state: in a salt it's usually smaller, and in an alloy it also counts how the atoms share the space.", "Our own script averages the atoms' charges, and gives any maximum of the density on a bond between two like atoms of a non-metal or metalloid to those atoms.", "The remaining notes are on the crystal's structure and ground state.", "The gap in r²SCAN is typically 20 to 30% too narrow, by our tests."], "values": {"mean_charges_e": {"Y": 2.44, "Cl": 3.5, "O": -1.08}, "charges_of_unlike_sites_e": {"O1": -1.08, "O2": -1.03, "O3": -1.1}, "mean_basin_volumes_Å3": {"Y": 12.0, "Cl": 5.1, "O": 14.7}}, "structure": {"cell": {"a": 9.485, "c": 5.561}, "sites": [["Y", "2c", "1/3", "2/3", 0.25], ["Cl", "6h", 0.3936, 0.0941, 0.25], ["O", "6h", 0.0811, 0.3839, 0.25], ["O", "6h", 0.2894, 0.16, 0.25], ["O", "12i", 0.1467, 0.6468, 0.5395]], "relaxed_in": "r²SCAN", "starting_structure": "a calculated one from the Materials Cloud three-dimensional crystals database, as copied in the data set Massive Atomic Diversity"}, "ground_state": {"method": "r²SCAN", "program": "our DFT code", "energy_above_hull_meV_per_atom": 104, "magnetic_order": "none"}, "notes_on_the_results": {"notes": ["The basins leave out 6% of the cell, where the density is under 0.001 electrons per bohr³."]}, "run_times": {"this_property": ["Our DFT code, r²SCAN single point with Bader charges (32 atoms, 112 k-points): 15 s on 16 vCPUs (AMD EPYC)."]}}